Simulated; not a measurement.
{"formula": "Sr2ScHfO6", "space_group": "C2/m", "property": "orbital make-up of the electronic states", "method": {"name": "r²SCAN, with Löwdin's projections of the states", "program": "our DFT code", "known_error": "In our tests on 61 crystals, our DFT code and VASP agreed within 0.05 eV on a centre and 1 point on a share nine times in ten, but another choice of orbitals often changes a share by 10 to 60% of itself, and typically moves a centre by 0.1 eV, or by 0.3 for an early metal's d and 0.7 for a metal's p."}, "notes": ["Our DFT code projects the states on free atoms' orbitals, made orthogonal by Löwdin's method, and our own script averages over energy, so counts and shares are approximate.", "A shell's centre is the mean energy of the middle 80% of its filled states, over all its element's atoms, and its marks are the means around their 10% and 90% points. Its count includes its share of the bonds, so a formally empty shell has one too.", "What a shell has below the lowest energy that is counted, as in the 2s bands of N, O and F, is left out, so its count can be short.", "Energies are from the Fermi level, and states are counted down to −12 eV. A shell may have gaps between its marks, so its centre is a mean and needn't be a level. Weight in a distant band can pull a mark far out, and the centre too.", "Densities of states are of both spins, and are converged to about 5%, except beside narrow peaks and in dips. Those at the Fermi level are averaged over about 0.1 eV, so beside a steep edge they take in its tail.", "The rest of the states lies in shells that aren't named, such as most elements' outer s, or in no orbital, as between the atoms. Most metals' empty p shells aren't projected on, so their neighbours' counts and shares take in part of that weight.", "The empty d shell of Sr is projected on for the shares, and not for the counts.", "The d shells of Sr and Sc are wide enough to take in part of the neighbours' states, so their weight in the filled states and at the Fermi level can be too high.", "These states are calculated without spin–orbit coupling, which would split Hf 5d.", "The remaining notes are on the crystal's structure and ground state.", "r²SCAN can give a metal moments that are too large, or that the real one lacks, and can choose the wrong order."], "caution": "The crystal's structure or ground state is in some doubt; see the notes after the results.", "values": {"filled_shells": {"Sc 3d": {"electrons_per_atom": 1.2, "centre_eV": -2.22, "lower_mark_eV": -3.2, "upper_mark_eV": -0.9}, "Hf 5d": {"electrons_per_atom": 1.8, "centre_eV": -2.64, "lower_mark_eV": -3.3, "upper_mark_eV": -1.6}, "O 2p": {"electrons_per_atom": 5.0, "centre_eV": -1.59, "lower_mark_eV": -3.1, "upper_mark_eV": -0.3}}, "states_at_the_fermi_level_per_eV_per_atom": 0.64, "mean_states_per_eV_per_atom_in_ranges_from_the_fermi_level": {"−1.5 to 0 eV": 1.02, "−0.3 to 0 eV": 0.87, "0 to 0.3 eV": 0.34, "0 to 1.5 eV": 0.067}, "shares_at_the_fermi_level_percent": {"O 2p": 95, "Sr 4d": 2, "the rest": 2}, "states_at_the_fermi_level_per_eV_per_atom_of_its_element": {"Sr 4d": 0.073, "Sc 3d": 0.029, "Hf 5d": 0.021, "O 2p": 1.02}}, "structure": {"cell": {"a": 10.007, "b": 5.782, "c": 5.815, "beta": 125.44}, "sites": [["Sr", "4i", 0.2502, 0, 0.7581], ["Sc", "2a", 0, 0, 0], ["Hf", "2d", 0, 0.5, 0.5], ["O", "4i", 0.2514, 0, 0.3249], ["O", "8j", 0.0397, 0.2509, 0.7882]], "relaxed_in": "r²SCAN", "starting_structure": "a calculated one from the Alexandria database"}, "ground_state": {"method": "r²SCAN", "program": "our DFT code", "energy_above_hull_meV_per_atom": 84, "magnetic_order": "ferromagnetic"}, "notes_on_the_results": {"notes": ["Within 1.5 eV of the Fermi level the density of states, per eV and atom and averaged over about 0.1 eV, is highest (1.42) at −0.45 eV. Within 1.5 eV of the Fermi level it is lowest (0.000) at the upper end of that range.", "The remaining notes are on the crystal's structure and ground state.", "The crystal's carriers and moments are those of holes in its anions' p bands. A functional without exact exchange spreads such holes too far, and so can a hybrid on the same symmetric structure. A real crystal would probably trap them, on single anions or in bonds between two, and not be a magnetic metal."]}, "run_times": {"this_property": ["Our DFT code, r²SCAN single point with density of states, 2 runs (10 atoms, 9×9×9 k-mesh, 16×16×16 k-mesh for the density of states, spin-polarised): 78 s to 2.1 min each on 16 vCPUs (AMD EPYC).", "Of these, the runs added for the analysis of the shells (methods run: r²SCAN) used 34 vCPU-minutes.", "Of these, the runs added for the analysis of the Fermi level (methods run: r²SCAN) used 21 vCPU-minutes.", "A calculation may also rest on runs that weren't added for it."]}}